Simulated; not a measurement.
{"film": "amorphous In–Ga oxide (In:Ga = 1:2)", "defect": "one N in place of an O", "series": "N atoms in place of O in amorphous In–Ga oxide (In:Ga = 1:2), from site to site", "method": "Plane-wave PAW DFT in our DFT code, at the one k-point (¼, ¼, ¼) and at the film's own fixed lattice. r²SCAN found the structures, with the middle of a smooth cutoff at 330 eV in the searches and then at 540 eV. HSE06, DD-PBE0 and HISS are single points at those structures, at 510 eV. DD-PBE0 has 1/ε∞ = 0.284 of exact exchange, by the film's calculated ε∞, and HISS is a double range-separated hybrid. An even number of electrons was relaxed without spin, and then tested for a lower magnetic state in r²SCAN, but not in the hybrids. \"HSE06, relaxed\" is no single point, but has each structure converged again in HSE06. At each charge DFT relaxed starting structures about the site. Where a first round of those gave a form of the wanted sort, with an even number of electrons, a learned potential proposed more. The lowest form of that sort was taken, which needn't be the lowest in the cell. Where hops were searched, it then settled, step by step, into any lower minimum that it reaches with its charge kept, either over less than 0.2 eV or, if that minimum is no hop away, by a way no higher than its lowest hop. The film wasn't annealed about it. At −1 it's the ion N³⁻ at the chosen O's site, or within 2.5 Å of it. At 0 that N has one hole, and at +1 it's bonded to a neighbouring O, wherever the two then lie. A lone N with two holes, or one that is bonded to several O, wasn't searched. A single hole counts as trapped if two atoms have at least 0.45 of its spin in r²SCAN, by Hirshfeld's moments. r²SCAN tends to spread a hole, and to distort the film too little about it. It may find none where a hybrid would, and the hybrids' single points may bind one too weakly. That, or a missed form, would make the correlation energy U too low. A formation energy has the Fermi level at the same method's conduction edge, counts N from ½N₂ and O from ½O₂ at rest, and has Kumagai and Oba's correction for a charge's images. A level (q/q′) is the Fermi level at which those charges' lowest forms tie. Unless they say otherwise, levels are counted from the same method's conduction edge in the perfect cell, with its atoms at rest, so a positive one is in the band. The valence edge is that cell's highest filled level, and a level under it means that the holes would rather be in the band. Two charges' forms may lie at different places, and what is calculated from both then includes the energy of that move. The edges are from a 2×2×2 mesh through Γ. Electrons that spread over more than a quarter of the atoms are the band's, and give no value. Atoms' charges and spins, lengths and harmonic wavenumbers are r²SCAN's, the last with all but the defect's own atoms held. A free energy adds the ideal gases, those atoms' modes and an O₂'s spin states, less the chosen O's three modes for each O of the film that those atoms include or replace, and no other change in the film's vibrations or edges. To see whether the glass itself had relaxed, each of r²SCAN's forms was undone and relaxed, which can miss a gain. A form one hop away wasn't, and may include one. It's the end of a hop that was recorded, and others may end lower. In, Ga and Zn count as bonded to O, F or N within 2.65, 2.35 and 2.5 Å, and to Cl within 0.35 more. Two anions are bonded within 2.1 Å, or 2.3 with Cl. A metal's count of O leaves out an added O₂. Its bond to O is broken or made if it passes that length by 0.15 Å on both sides. Coordinates are in Å from the middle of the defect's anions, or from the O that has most of a lone hole, as are a form's distances to the chosen site and to other forms. The film's change leaves out any atom that is added or taken out, with its bonds.", "film's_making": "The film is modelled by 8 cubic, periodic and stoichiometric cells of 180 atoms, with no surface and no hydrogen of their own. A learned potential cooled each from a melt, at 10 K/ps from 1,900 to 700 K, at no pressure. r²SCAN relaxed the cells to zero pressure, though a cube keeps a shear stress of about 1 GPa, and aged them: it put a vacancy (neutral, and +2) or a proton at each O, or a hydride beside each metal atom, relaxed, undid that and relaxed again, and kept any form that was over 0.04 eV lower with no O–O or metal–metal bond. A wider search can still find lower ones. A sputtered or ALD film isn't made so, and its structure may differ.", "known_errors": "At 30 sites of ten such defects in three compositions, r²SCAN's search was repeated with up to twice the starts and other random shakes. Of their 55 forms, 51 kept their energy within 0.05 eV. The other four differed by 0.3 to 0.5 eV (20 to 35% of r²SCAN's mean gap), two each way, so a search can miss a lower form. In cells four times as large, relaxed again in r²SCAN at the lower cutoff and with no new search, 55 formation energies moved by 0.13 eV, and 39 levels by 0.12 (root mean squares; both about 9% of that gap). Those of charged added O, of two holes and of two trapped electrons moved by up to 0.5. At the same structures, 16 r²SCAN levels differed in VASP by 0.04 eV, and 47 formation energies by 0.08 (root mean squares; 3 and 6% of that gap). From each method's conduction edge, 27 two-electron levels of added O, and of N, F or Cl in an O's place, lay on average 0.60 eV higher in r²SCAN than in the RPA with G₀W₀'s edge, and 0.42 higher in HSE06 (20 and 14% of G₀W₀'s gap). DD-PBE0's and HISS's differed from the RPA's by 2 and 4% of it (root mean squares).", "lab_check": "No energy or level of this defect in an amorphous film was compared with a measurement, so those and their trends with composition are unchecked. In crystals, the enthalpies of making Zn₃N₂, GaN and InN from their metals' oxides and N₂, with O₂ given off, were compared with measured ones, at 298 K and with r²SCAN's harmonic modes. HSE06's were 8% too low (0.39 eV for each N; a root mean square), which misses our bar of 0.2 eV, DD-PBE0's 8%, r²SCAN's 6% and HISS's 3%. HSE06's changes between metals were off by 22% of the measured changes, within our bar of 50%. In crystalline ZnO, the (0/−1) level's depth under the conduction edge was compared with a measured optical threshold. HSE06's was 45% too shallow (0.95 eV), which misses our bar of 0.3 eV, r²SCAN's 72%, DD-PBE0's 30% and HISS's 27%, though a threshold can overstate a level's depth. There HSE06 puts most of the neutral form's hole on N, as is observed. The level's change between oxides is unchecked. HSE06's gap of amorphous InGaZnO₄ is 21% under measured ones, and DD-PBE0's and HISS's are 8 to 9% over.", "cell": {"atoms": "In24 Ga48 O108", "side_Å": 13.02, "film's_density_g/cm³": 5.82}, "site": "cell 1, site 165 (InGa2), an O that was chosen at random, apart from its cell's others", "that_O_in_the_perfect_film": {"its_metals_(and_how_many_O_each_has)": "Ga at 1.84 Å (4 O), Ga at 1.88 Å (5 O), In at 2.17 Å (6 O)", "Bader_charge_e": -1.3, "electron's_potential_energy_over_the_mean_at_O_eV": 0.01, "atoms_within_3.5_Å_of_it_xyz": "O 0.00 0.00 0.00; Ga -1.14 -0.90 1.12; Ga 0.11 1.85 0.31; In -0.16 -0.02 -2.17; O 0.77 1.58 2.05; O 0.10 2.06 -1.75; O -2.41 -1.54 -0.09; O -2.00 0.45 2.10; O -1.72 2.52 0.08; O -0.29 -2.17 -2.23; O 2.10 -0.31 -2.33; O 3.19 -0.15 0.17; In 2.39 0.25 2.14; O 1.85 -2.64 0.15; O 1.27 -1.39 2.68; Ga 2.84 -1.61 -1.16"}, "cell's_gap_eV": {"r²SCAN": 1.71, "HSE06": 2.76, "DD-PBE0": 3.79, "HISS": 3.72, "HSE06, relaxed": 2.85}, "calculated_static_permittivity_in_the_correction": 12.8, "charges": [{"charge": "+1", "starting_structures": "42", "it_is": "N bonded to an O", "bonds": ["O–N at 1.504 Å"], "its_anions": [{"atom": "O", "its_metals_(and_how_many_O_each_has)": "Ga at 1.91 Å (4 O), In at 2.43 Å (6 O)", "Bader_charge_e": -0.87}, {"atom": "N", "its_metals_(and_how_many_O_each_has)": "Ga at 1.92 Å (3 O), Ga at 1.93 Å (3 O), In at 2.32 Å (5 O)", "Bader_charge_e": -0.9}], "from_the_chosen_site_Å": 1.82, "film's_change": {"furthest_move": "O by 1.34 Å", "move_over_0.5_Å": "24 O, 9 Ga and 4 In", "bonds_broken": "4 In–O and 13 Ga–O", "bonds_made": "6 In–O and 6 Ga–O"}, "atoms_within_3.5_Å_xyz": "O -0.68 0.32 -0.08; N 0.68 -0.32 0.08; Ga 0.09 -1.86 1.06; Ga 1.74 1.10 0.84; Ga -1.87 0.30 1.42; In 1.13 -0.79 -2.15; O -1.06 -2.59 -0.28; In -2.31 -1.05 -1.25; O -1.06 -1.11 2.38; O 1.42 1.32 -2.31; O -0.91 -0.70 -2.83; O 0.78 2.59 1.45; O -3.23 -0.45 0.55", "its_own_atoms'_wavenumbers_cm⁻¹": [818, 703, 551, 452, 323, 285], "formation_energy_eV": {"r²SCAN": 5.52, "HSE06": 5.52, "DD-PBE0": 5.95, "HISS": 5.87, "HSE06, relaxed": 5.47}, "of_which_the_images'_correction_in_r²SCAN_eV": 0.11, "to_add_for_a_free_energy_eV": {"against": "1 bar of N₂ and 0.2 bar of O₂"}}, {"charge": "0", "starting_structures": "8, of which 1 shared their charge with a band, or had no bond to hold it", "its_anions": [{"atom": "N", "its_metals_(and_how_many_O_each_has)": "Ga at 1.89 Å (3 O), Ga at 1.92 Å (4 O), In at 2.18 Å (5 O)", "Bader_charge_e": -1.14, "spin": 0.77}], "atoms_with_at_least_0.1_of_the_hole's_spin": [{"atom": "N", "its_metals_(and_how_many_O_each_has)": "Ga at 1.89 Å (3 O), Ga at 1.92 Å (4 O), In at 2.18 Å (5 O)", "Bader_charge_e": -1.14, "spin": 0.77, "is_the_defect's_own_atom": true}], "from_the_chosen_site_Å": 0.03, "film's_change": {"furthest_move": "O by 0.09 Å"}, "atoms_within_3.5_Å_xyz": "N 0.00 0.00 0.00; Ga -1.12 -0.92 1.21; Ga 0.15 1.88 0.37; In -0.13 -0.01 -2.18; O 0.10 2.11 -1.80; O 0.82 1.63 2.11; O -2.42 -1.50 0.00; O -1.99 0.45 2.16; O -1.68 2.51 0.10; O -0.28 -2.18 -2.23; O 3.15 -0.12 0.20; O 2.15 -0.31 -2.32; O 1.85 -2.61 0.18; In 2.42 0.27 2.22; O 1.27 -1.37 2.72; Ga 2.86 -1.60 -1.14; O -2.15 0.32 -2.74", "formation_energy_eV": {"r²SCAN": 4.67, "HSE06": 4.74, "DD-PBE0": 4.74, "HISS": 4.79, "HSE06, relaxed": 4.73}}, {"charge": "−1", "starting_structures": "22", "it_is": "a nitride ion", "its_anions": [{"atom": "N", "its_metals_(and_how_many_O_each_has)": "Ga at 1.88 Å (3 O), Ga at 1.88 Å (3 O), In at 2.19 Å (5 O), In at 2.48 Å (4 O)", "Bader_charge_e": -1.57}], "from_the_chosen_site_Å": 0.35, "film's_change": {"furthest_move": "In by 0.44 Å", "bonds_broken": "1 In–O"}, "atoms_within_3.5_Å_xyz": "N 0.00 0.00 0.00; Ga -1.33 -0.89 0.97; Ga -0.23 1.84 0.32; In -0.38 -0.05 -2.16; In 1.87 0.16 1.62; O 0.52 1.70 2.05; O -0.25 2.09 -2.06; O -2.29 0.43 1.97; O -2.65 -1.53 -0.22; O 3.10 -0.29 -0.05; O 1.88 -0.37 -2.48; O 1.61 -2.70 0.04; O 1.02 -1.43 2.63; O -2.03 2.49 -0.07; O -0.55 -2.22 -2.33; Ga 2.60 -1.70 -1.33; O 0.90 3.34 0.09", "its_own_atoms'_wavenumbers_cm⁻¹": [675, 603, 423], "highest_filled_Kohn–Sham_level,_where_it's_over_the_valence_edge_and_lies_at_the_defect,_from_the_conduction_edge_eV": {"r²SCAN": -1.34, "HSE06": -2.21, "DD-PBE0": -3.21, "HISS": -3.03, "HSE06, relaxed": -2.25}, "formation_energy_eV": {"r²SCAN": 4.04, "HSE06": 3.83, "DD-PBE0": 3.43, "HISS": 3.64, "HSE06, relaxed": 3.79}, "of_which_the_images'_correction_in_r²SCAN_eV": 0.11, "to_add_for_a_free_energy_eV": {"against": "1 bar of N₂ and 0.2 bar of O₂", "100 °C": -0.06}}], "between_the_charges'_forms_in_r²SCAN_Å": {"+1 and 0": 1.8, "+1 and −1": 2.0, "0 and −1": 0.4}, "levels_from_the_conduction_edge_eV": {"(+1/−1)": {"r²SCAN": -0.74, "HSE06": -0.85, "DD-PBE0": -1.26, "HISS": -1.12, "HSE06, relaxed": -0.84}, "(+1/0)": {"r²SCAN": -0.84, "HSE06": -0.78, "DD-PBE0": -1.22, "HISS": -1.08, "HSE06, relaxed": -0.74}, "(0/−1)": {"r²SCAN": -0.63, "HSE06": -0.91, "DD-PBE0": -1.31, "HISS": -1.15, "HSE06, relaxed": -0.94}}, "those_levels_over_the_valence_edge_eV": {"(+1/−1)": {"r²SCAN": 0.97, "HSE06": 1.92, "DD-PBE0": 2.53, "HISS": 2.61, "HSE06, relaxed": 2.01}, "(+1/0)": {"r²SCAN": 0.87, "HSE06": 1.98, "DD-PBE0": 2.58, "HISS": 2.65, "HSE06, relaxed": 2.11}, "(0/−1)": {"r²SCAN": 1.08, "HSE06": 1.86, "DD-PBE0": 2.48, "HISS": 2.57, "HSE06, relaxed": 1.91}}, "correlation_energy_U,_the_second_electron's_level_less_the_first's_eV": {"r²SCAN": 0.21, "HSE06": -0.12, "DD-PBE0": -0.1, "HISS": -0.08, "HSE06, relaxed": -0.2}, "stablest_of_these_charges_at_the_conduction_edge,_before_any_hop": {"r²SCAN": "−1", "HSE06": "−1", "DD-PBE0": "−1", "HISS": "−1", "HSE06, relaxed": "−1"}, "those_methods_agree_on_it": true, "formation_energy_of_this_site's_bare_vacancy,_before_any_settling_elsewhere,_by_charge_eV": {"+2": {"r²SCAN": 2.77, "HSE06": 2.89, "DD-PBE0": 3.79, "HISS": 3.82, "HSE06, relaxed": 2.92}, "0": {"r²SCAN": 4.38, "HSE06": 4.24, "DD-PBE0": 4.33, "HISS": 4.72, "HSE06, relaxed": 4.24}}, "energy_of_filling_it_from_½N₂,_with_electrons_at_the_conduction_edge_eV": {"from charge 0 to −1": {"r²SCAN": -0.33, "HSE06": -0.41, "DD-PBE0": -0.9, "HISS": -1.08, "HSE06, relaxed": -0.44}, "from charge +2 to −1": {"r²SCAN": 1.28, "HSE06": 0.94, "DD-PBE0": -0.36, "HISS": -0.19, "HSE06, relaxed": 0.87}}, "notes": ["At charge +1, the film doesn't go back once the defect is undone, but in r²SCAN stays 0.50 eV over where it began."], "note_on_the_runs": "A run of rough relaxations has up to four, with the time of all and the steps of the longest.", "run_times": ["rough r²SCAN relaxations of a search, in our DFT code, 35 runs (180 atoms): 142 to 1,880 s each on 4 vCPUs (AMD EPYC, Intel Xeon).", "relaxations with a learned potential, and not DFT, 2 runs (180 atoms): 7 to 8 s each on one shared H100.", "r²SCAN relaxation and single point, in our DFT code, 4 runs (180 atoms): 225 to 498 s each on 8 vCPUs (AMD EPYC).", "single points in HSE06, DD-PBE0, HISS, with the search for lower states, in our DFT code, 3 runs (180 atoms): 54 to 98 s each on one H100.", "HSE06 relaxation and single point, in our DFT code, 3 runs (180 atoms): 27 to 54 s each on one H100.", "r²SCAN force constants by finite differences, in our DFT code, 3 runs (180 atoms): 208 to 613 s each on 8 vCPUs (AMD EPYC, Intel Xeon).", "the molecule N₂ in each method, with its modes, in our DFT code (2 atoms): 132 s on 8 vCPUs (AMD EPYC).", "the molecule O₂ in each method, in our DFT code (2 atoms): 44 s on one H200.", "rough r²SCAN relaxations of a search, in our DFT code (180 atoms): 9 s on one H200.", "r²SCAN relaxation and single point, in our DFT code (180 atoms): 16 s on one H200.", "single points in HSE06, DD-PBE0, HISS, with the search for lower states, in our DFT code (180 atoms): 53 s on one H200.", "HSE06 relaxation and single point, in our DFT code (180 atoms): 28 s on one H200.", "single points in r²SCAN, HSE06, DD-PBE0, HISS, with the search for lower states, in our DFT code (180 atoms): 131 s on one H200.", "single points in HSE06, with the search for lower states, in our DFT code (180 atoms): 37 s on one H200."]}